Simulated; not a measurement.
{"formula": "PtS2", "space_group": "R-3m", "property": "Seebeck coefficient against doping and temperature", "of": {"carriers": "electrons"}, "method": {"name": "Boltzmann equation at a constant relaxation time, on r²SCAN's bands with spin–orbit coupling and without rVV10", "program": "The DFT code and BoltzTraP2 26.3.1", "known_error": "In our only tests with gaps over 1 eV in r²SCAN, on three oxides and TiCoSb, whose gaps reach 2.2 eV, it fell short of all 14 measured coefficients, typically by a third."}, "notes": ["BoltzTraP2 interpolated the bands from 572 k-points that symmetry leaves distinct, and misses further points near the edges by about 1 meV.", "Each mass is that of one parabolic band with as many electrons and the same conductivity or Seebeck coefficient.", "The values without an axis are for grains of all orientations side by side.", "While one sign of carrier conducts, the coefficient depends on how the relaxation time changes with energy, and not on its length. The second set of values has scattering in proportion to the density of states, which in doped crystals missed measurements by more, nearly always falling short, and sometimes had the wrong sign.", "Doping only moves the Fermi level in the static crystal's bands, which is crude at 10²¹ per cm³. Phonon drag and polarons are left out, and whether the crystal can be so doped or so heated isn't calculated.", "The remaining notes are on the crystal's structure and ground state.", "The gap in r²SCAN+rVV10 is typically 20 to 30% too narrow, by our tests."], "caution": "Some of these results are doubtful; see the notes after them.", "structure": {"cell": {"a": 3.523, "c": 18.561}, "sites": [["Pt", "3a", 0, 0, 0], ["S", "6c", 0, 0, 0.4005]], "relaxed_in": "r²SCAN+rVV10", "starting_structure": "a calculated one from the Alexandria database"}, "values": {"net_doping_per_cm3": [1e+18, 1e+19, 1e+20, 1e+21], "seebeck_coefficient_microvolt_per_K": {"300 K": [-559, -362, -179, -83], "600 K": [-685, -487, -297, -150], "900 K": [-763, -567, -372, -197]}, "seebeck_coefficient_with_scattering_by_density_of_states_microvolt_per_K": {"300 K": [-500, -304, -124, 2], "600 K": [-592, -394, -201, -45], "900 K": [-658, -461, -265, -95]}, "seebeck_coefficient_by_axis_microvolt_per_K": {"a": {"300 K": [-560, -363, -180, -86], "600 K": [-688, -491, -300, -154], "900 K": [-767, -572, -377, -202]}, "c": {"300 K": [-556, -360, -176, -70], "600 K": [-670, -473, -281, -131], "900 K": [-741, -544, -349, -173]}}, "conductivity_over_relaxation_time_1e18_per_ohm_m_s": {"300 K": [0.06, 0.6, 5.8, 48], "600 K": [0.052, 0.52, 5.0, 43], "900 K": [0.043, 0.43, 4.2, 38]}, "conductivity_over_relaxation_time_by_axis_1e18_per_ohm_m_s": {"a": {"300 K": [0.072, 0.72, 7.0, 59], "600 K": [0.063, 0.63, 6.2, 54], "900 K": [0.053, 0.53, 5.2, 48]}, "c": {"300 K": [0.036, 0.36, 3.5, 26], "600 K": [0.029, 0.29, 2.8, 22], "900 K": [0.022, 0.22, 2.2, 18]}}, "undoped_seebeck_coefficient_microvolt_per_K": {"900 K": -475}, "undoped_seebeck_coefficient_with_scattering_by_density_of_states_microvolt_per_K": {"900 K": -744}, "undoped_seebeck_coefficient_by_axis_microvolt_per_K": {"a": {"900 K": -449}, "c": {"900 K": -614}}, "undoped_conductivity_over_relaxation_time_1e18_per_ohm_m_s": {"900 K": 0.003}, "undoped_conductivity_over_relaxation_time_by_axis_1e18_per_ohm_m_s": {"a": {"900 K": 0.0038}, "c": {"900 K": 0.0014}}, "undoped_carriers_of_each_sign_per_cm3": {"900 K": 5.3e+16}, "fermi_level_above_the_conduction_band_bottom_eV": {"300 K": [-0.1, -0.04, 0.03, 0.17], "600 K": [-0.27, -0.15, -0.03, 0.14], "900 K": [-0.48, -0.3, -0.11, 0.09]}, "conductivity_mass_in_electron_masses": {"300 K": [0.47, 0.47, 0.48, 0.59], "600 K": [0.55, 0.55, 0.56, 0.65], "900 K": [0.66, 0.66, 0.67, 0.74]}, "seebeck_mass_in_electron_masses": {"300 K": [1.7, 1.7, 1.7, 2.9], "600 K": [2.2, 2.2, 2.3, 3.0], "900 K": [2.7, 2.7, 2.8, 3.1]}, "highest_power_factor_over_relaxation_time_1e10_W_per_m_K2_s": {"300 K": 33, "600 K": 97, "900 K": 150}, "doping_at_that_power_factor_per_cm3": {"300 K": 1e+21, "600 K": 1e+21, "900 K": 1e+21}, "seebeck_coefficient_at_that_power_factor_microvolt_per_K": {"300 K": -83, "600 K": -150, "900 K": -197}, "with_a_coefficient_of_at_least_100_microvolt_per_K": {"highest_power_factor_over_relaxation_time_1e10_W_per_m_K2_s": {"300 K": 23}, "doping_at_that_power_factor_per_cm3": {"300 K": 4e+20}, "seebeck_coefficient_at_that_power_factor_microvolt_per_K": {"300 K": -101}}, "gap_of_these_bands_eV": 1.55}, "ground_state": {"method": "r²SCAN+rVV10", "program": "dft", "energy_above_hull_meV_per_atom": 38, "magnetic_order": "none"}, "notes_on_the_results": {"notes": ["The bands have a gap of 1.55 eV, against a gap of 1.53 eV without spin–orbit coupling.", "Within 0.3 eV of their bottom, the conduction bands have minima at a point near k = (0, 0.24, 0.96) (6 valleys) and at a point near k = (0.24, 0.24, 0) (6 valleys, 0.15 eV higher). Here k is in the reciprocal axes of the conventional cell. Valleys with a barrier of under 15 meV between them count as one.", "The undoped values hang on the gap, and the coefficient above all on the assumption that electrons and holes have the same relaxation time. At 900 K they hold only for a perfect crystal, since a real one's defects can outnumber so few carriers. At 900 K the coefficient can be tens of μV/K off, since the sums count no state over 18 kT from the Fermi level. At 300 and 600 K the gap is too wide for the sums to give them.", "The highest power factor is sought among the dopings of 10¹⁷ to 10²¹ per cm³ that give the coefficient the carriers' own sign, and leave the Fermi level within 0.5 eV of the gap. At 300, 600 and 900 K it is still rising at one of those limits. At 300 K its coefficient is under 100 μV/K in size, so the carriers' own conduction of heat would leave a poor thermoelectric.", "The remaining notes are on the crystal's structure and ground state.", "The crystal lies 38 meV per atom above another structure of this formula, a measured one (COD 1541044) in space group P-3m1."]}, "run_times": {"this_property": ["r²SCAN single point, 2 runs (3 atoms): 3 s (196 k-points) and 5 s (578 k-points) on 4 vCPUs (AMD EPYC).", "r²SCAN single point with band energies, 3 runs (3 atoms, 196 k-points): from 3 s (bands at 100 k-points) to 5 s (bands at 70 k-points) on 4 vCPUs (AMD EPYC), summing to 11 s.", "r²SCAN+SOC single point with band energies (3 atoms, 196 k-points, bands at 66 k-points): 9 s on 4 vCPUs (AMD EPYC).", "r²SCAN+SOC single point with band energies, 2 runs (3 atoms, 196 k-points): 8 s (bands at 263 k-points) and 10 s (bands at 279 k-points) on 16 vCPUs (AMD EPYC).", "BoltzTraP2, band interpolation and Boltzmann transport (3 atoms, 5 bands, 572 irreducible k-points): 8 s on 4 vCPUs (AMD EPYC).", "BoltzTraP2, band interpolation and search for valleys (3 atoms, 5 bands, 572 irreducible k-points): 5 s on 4 vCPUs (AMD EPYC).", "Together these used 7.5 vCPU-minutes."]}}